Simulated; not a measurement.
{"material": "amorphous SiO₂/largely crystalline HfO₂ with an oxide layer of 75% Ba and 25% La", "family": "dipole layers between amorphous silica and largely crystalline hafnia", "design": {"dopant": "Ba", "codopant": "La", "share": 25}, "added_cations_1e14_per_cm2": {"Ba": 5.44, "La": 1.81}, "method": "Learned potentials made this structure. NEP89 quenched the two films, and PET-MAD relaxed them, and then, with every mass set to 25 u, melted the middle of the stack at 5000 K, held it at 3200 K for 4.5 ps, cooled it to 1400 K in 9 ps and then to 100 K, and relaxed it. r²SCAN at 500 eV (PAW, Γ point, dipole correction) then relaxed it for up to 12 steps, towards 0.12 eV/Å. Atoms tagged 0 stayed where the potentials put them, and those tagged 2 moved as one body. The undoped stacks' and crystalline oxides' values were calculated beforehand in the DFT code, with the same PAW files. A threshold shift is the vacuum step of a blank, which is the same stack with a layer of HfO₂, less this stack's.", "check_against_measurements": "This method missed its check: for six elements, differences between mean shifts were 0.32 V off, where 0.25 was allowed and predicting no change gives 0.44. That supports a large change's direction, and not its size. The other quantities are unchecked. No measured shift was compared for Ba.", "limits": "There is no silicon channel, gate metal or fixed charge, and the layer was put at the interface by hand. The potentials have no explicit long-range electrostatics. PET-MAD's energies favour large dipoles more than r²SCAN's do, so it probably exaggerates differences between layers. The slab's free faces can set its gap. The melt's height is fixed by an assumed volume for each oxide, which the added thickness mostly repeats.", "note": "This is one small glass. Its step scatters from glass to glass by 0.6 to 1.2 V, depending on the layer, so only the mean of many is a prediction. A state's shares are as the DFT code divides it among the atoms, and another division would give other shares.", "zero_of_the_shifts": "The blank only adds HfO₂ to HfO₂, which should shift nothing, yet its vacuum step lies 0.26 ± 0.05 V from that of the stack with no layer, for an unknown cause. So the zero of these shifts is unsure by about that much, and those from the blank were mostly more negative than the measured ones.", "threshold_shift_of_all_cells_V": {"mean": -1.266, "standard_error": 0.076, "cells": 128, "mean_from_the_stack_with_no_layer": -1.001}, "r2SCAN": {"vacuum_step_hafnia_less_silica_eV": 0.341, "slab_gap_eV": 3.549, "highest_filled_state_shares": {"Si": 0.0, "O": 0.94, "Hf": 0.06, "Ba": 0.0, "La": 0.0}, "lowest_empty_state_shares": {"Si": 0.17, "O": 0.63, "Hf": 0.01, "Ba": 0.1, "La": 0.1}, "threshold_shift_V": -2.362, "largest_force_left_eV_per_angstrom": 0.108, "dopants": {"Ba": {"effective_coordination_number": 5.92, "oxygen_bond_angstrom": 2.729, "share_of_its_oxygens_on_Si": 0.55, "share_of_its_oxygens_on_Hf": 0.48}, "La": {"effective_coordination_number": 4.64, "oxygen_bond_angstrom": 2.378, "share_of_its_oxygens_on_Si": 0.7, "share_of_its_oxygens_on_Hf": 0.3}}, "Si_O_Si_bridges": 43, "oxygens_on_one_Si": 10, "O_O_bonds": 0}, "structure_from_the_learned_potentials": {"cell_angstrom": [10.5, 10.5, 30.0], "elements": "Si O O Si O O Si O O O O O O O O O O O Si Si O Si O O O O Si Si O O Si O O Si Si O Si O Si Si O O O O Si Si O O O O O O O Si Si O O O Si Si Si O O Si O O O Si O O O Si O Hf Hf O Hf O O O Hf O O Hf O O O O O O Hf Hf Hf O O O O Hf O Hf Hf O O Hf Hf O O Hf O Hf Hf O Hf O Hf O Hf O O O O O Hf O O Hf O O O Hf O O O O O O O O O O O Hf O Hf O O Ba Ba O O O La O Ba O Ba Ba Ba O La O", "tags": "11011001011100100110111101100100010001010000011110010010001101101000101011122212211221222112121122221112122112222112111122112212112121122122111211111111111111111", "positions_angstrom": [[4.558, 7.999, 10.417], [3.578, 6.837, 9.848], [6.627, 9.704, 5.6], [10.397, 0.741, 11.623], [7.489, 5.942, 12.859], [6.718, 4.893, 7.794], [4.509, 2.993, 8.507], [5.852, 2.931, 9.398], [7.6, 8.615, 7.892], [0.835, 0.906, 12.95], [8.832, 3.68, 12.933], [7.251, 10.006, 10.394], [5.556, 5.339, 5.457], [1.045, 4.351, 6.118], [4.117, 9.551, 9.996], [8.348, 3.036, 8.457], [1.243, 9.675, 5.731], [7.514, 4.505, 10.518], [0.608, 6.247, 11.027], [0.204, 8.68, 6.508], [6.279, 3.545, 12.748], [7.593, 10.036, 12.019], [3.147, 1.702, 13.898], [0.9, 7.47, 10.045], [4.457, 6.346, 7.576], [8.914, 0.487, 12.243], [3.287, 6.512, 12.755], [7.862, 9.688, 6.677], [9.864, 2.401, 6.42], [0.555, 4.744, 10.426], [4.021, 10.445, 8.617], [7.293, 3.114, 6.009], [2.915, 6.08, 5.484], [0.988, 3.184, 10.091], [3.371, 5.82, 8.639], [4.822, 3.277, 6.928], [7.117, 3.914, 9.038], [0.247, 9.989, 10.618], [1.555, 5.878, 6.373], [7.57, 4.379, 12.226], [3.652, 4.265, 9.057], [3.831, 10.454, 5.496], [1.917, 5.953, 7.954], [3.85, 1.557, 8.706], [6.113, 4.17, 6.455], [1.742, 1.005, 14.382], [6.106, 7.761, 9.954], [9.705, 6.457, 11.753], [6.442, 0.163, 12.917], [1.891, 1.73, 6.349], [5.171, 9.845, 7.635], [0.951, 2.101, 15.354], [8.015, 0.734, 7.166], [0.844, 2.901, 6.854], [8.695, 7.078, 12.872], [9.223, 9.119, 5.999], [2.683, 10.059, 7.781], [0.941, 3.118, 8.467], [10.438, 8.7, 9.662], [7.426, 8.638, 9.51], [2.395, 0.167, 6.294], [2.318, 2.898, 10.938], [7.993, 8.507, 12.477], [8.362, 2.306, 6.986], [4.259, 7.695, 11.999], [4.749, 7.971, 5.578], [0.517, 7.113, 6.116], [4.431, 6.442, 5.962], [8.928, 8.155, 9.894], [0.293, 8.938, 8.115], [10.411, 2.115, 10.739], [5.069, 9.499, 6.036], [2.328, 3.577, 20.45], [6.133, 1.965, 20.365], [9.002, 0.578, 19.044], [3.692, 9.074, 22.724], [4.809, 7.325, 23.012], [6.174, 0.322, 24.485], [10.496, 2.076, 18.703], [3.69, 5.579, 22.724], [4.807, 0.324, 23.01], [10.206, 0.465, 20.925], [7.45, 0.237, 20.256], [7.472, 9.068, 24.113], [3.692, 2.076, 22.722], [0.037, 7.215, 20.641], [8.942, 5.571, 22.724], [6.218, 2.068, 22.526], [8.617, 0.318, 24.535], [9.269, 3.695, 16.91], [9.271, 7.444, 18.945], [2.224, 9.072, 24.117], [1.202, 5.362, 20.419], [3.368, 3.826, 24.536], [1.274, 5.054, 15.637], [2.969, 5.847, 19.785], [8.616, 3.817, 24.534], [4.806, 3.827, 23.01], [8.621, 7.32, 24.541], [7.469, 2.068, 24.111], [6.681, 9.392, 17.175], [3.081, 7.159, 14.201], [2.44, 8.432, 19.336], [2.221, 2.075, 24.112], [3.985, 7.286, 18.774], [0.925, 3.825, 24.486], [8.943, 9.068, 22.724], [1.133, 9.316, 20.392], [5.126, 3.698, 20.883], [10.061, 7.32, 23.016], [10.057, 3.82, 23.011], [0.972, 9.063, 22.533], [7.472, 5.569, 24.113], [10.212, 9.378, 18.971], [6.095, 9.134, 20.401], [3.373, 7.327, 24.543], [1.064, 2.055, 20.457], [7.86, 2.495, 19.367], [2.744, 3.372, 17.602], [4.999, 0.293, 20.892], [6.22, 9.066, 22.529], [6.18, 7.32, 24.486], [0.878, 3.607, 16.876], [3.121, 7.358, 16.945], [6.175, 3.823, 24.484], [2.221, 5.575, 24.116], [2.184, 0.513, 20.035], [0.968, 2.068, 22.528], [4.981, 2.253, 18.779], [9.12, 3.958, 18.924], [6.219, 5.57, 22.528], [8.267, 5.701, 18.91], [0.969, 5.569, 22.53], [10.192, 3.845, 20.838], [9.831, 7.338, 17.106], [3.367, 0.326, 24.535], [8.941, 2.067, 22.72], [9.532, 7.152, 14.233], [0.93, 7.319, 24.491], [0.926, 0.324, 24.486], [4.898, 5.472, 18.149], [4.001, 4.02, 19.21], [4.964, 7.54, 20.752], [10.057, 0.319, 23.011], [8.304, 0.168, 17.226], [7.57, 8.457, 19.02], [4.66, 9.317, 14.302], [7.807, 1.597, 14.895], [1.783, 6.325, 12.129], [6.491, 7.972, 15.912], [0.494, 4.921, 18.579], [1.171, 7.658, 15.735], [3.844, 5.004, 12.864], [3.965, 5.203, 15.782], [5.135, 9.107, 18.522], [8.049, 5.941, 15.943], [0.721, 3.964, 13.308], [3.42, 0.543, 17.697], [5.699, 0.244, 16.151], [4.264, 2.787, 12.165], [1.957, 10.074, 15.096]]}, "structure_after_r2SCAN": {"cell_angstrom": [10.5, 10.5, 30.0], "elements": "Si O O Si O O Si O O O O O O O O O O O Si Si O Si O O O O Si Si O O Si O O Si Si O Si O Si Si O O O O Si Si O O O O O O O Si Si O O O Si Si Si O O Si O O O Si O O O Si O Hf Hf O Hf O O O Hf O O Hf O O O O O O Hf Hf Hf O O O O Hf O Hf Hf O O Hf Hf O O Hf O Hf Hf O Hf O Hf O Hf O O O O O Hf O O Hf O O O Hf O O O O O O O O O O O Hf O Hf O O Ba Ba O O O La O Ba O Ba Ba Ba O La O", "tags": "11011001011100100110111101100100010001010000011110010010001101101000101011122212211221222112121122221112122112222112111122112212112121122122111211111111111111111", "positions_angstrom": [[4.558, 8.001, 10.403], [3.57, 6.854, 9.825], [6.627, 9.704, 5.6], [10.322, 0.764, 11.577], [7.42, 6.012, 12.777], [6.718, 4.893, 7.794], [4.509, 2.993, 8.507], [5.856, 2.923, 9.384], [7.6, 8.615, 7.892], [0.749, 0.923, 12.898], [8.81, 3.762, 12.889], [7.196, 10.067, 10.287], [5.556, 5.339, 5.457], [1.045, 4.351, 6.118], [4.112, 9.552, 9.987], [8.348, 3.036, 8.457], [1.243, 9.675, 5.731], [7.491, 4.539, 10.494], [0.549, 6.253, 10.987], [0.204, 8.68, 6.508], [6.269, 3.594, 12.746], [7.484, 10.11, 11.927], [3.052, 1.755, 13.817], [0.865, 7.468, 10.004], [4.457, 6.346, 7.576], [8.826, 0.529, 12.159], [3.249, 6.525, 12.691], [7.862, 9.688, 6.677], [9.864, 2.401, 6.42], [0.46, 4.75, 10.385], [4.021, 10.445, 8.617], [7.293, 3.114, 6.009], [2.915, 6.08, 5.484], [0.944, 3.2, 10.086], [3.371, 5.82, 8.639], [4.822, 3.277, 6.928], [7.117, 3.914, 9.038], [0.222, 10.005, 10.599], [1.555, 5.878, 6.373], [7.537, 4.442, 12.201], [3.652, 4.265, 9.057], [3.831, 10.454, 5.496], [1.917, 5.953, 7.954], [3.85, 1.557, 8.706], [6.113, 4.17, 6.455], [1.65, 1.065, 14.318], [6.099, 7.761, 9.931], [9.665, 6.518, 11.723], [6.294, 0.264, 12.747], [1.891, 1.73, 6.349], [5.171, 9.845, 7.635], [0.854, 2.168, 15.259], [8.015, 0.734, 7.166], [0.844, 2.901, 6.854], [8.608, 7.166, 12.792], [9.223, 9.119, 5.999], [2.683, 10.059, 7.781], [0.941, 3.118, 8.467], [10.416, 8.711, 9.658], [7.405, 8.656, 9.5], [2.395, 0.167, 6.294], [2.276, 2.93, 10.92], [7.869, 8.571, 12.363], [8.362, 2.306, 6.986], [4.253, 7.694, 11.968], [4.749, 7.971, 5.578], [0.517, 7.113, 6.116], [4.431, 6.442, 5.962], [8.904, 8.185, 9.888], [0.293, 8.938, 8.115], [10.354, 2.128, 10.688], [5.069, 9.499, 6.036], [2.198, 3.732, 20.278], [6.013, 2.109, 20.178], [8.884, 0.74, 18.873], [3.557, 9.227, 22.525], [4.675, 7.479, 22.813], [6.04, 0.476, 24.286], [10.381, 2.242, 18.5], [3.556, 5.732, 22.525], [4.672, 0.478, 22.811], [10.066, 0.631, 20.72], [7.316, 0.376, 20.048], [7.338, 9.221, 23.914], [3.557, 2.23, 22.523], [-0.098, 7.363, 20.453], [8.808, 5.725, 22.525], [6.084, 2.222, 22.327], [8.482, 0.472, 24.336], [9.119, 3.822, 16.732], [9.13, 7.599, 18.785], [2.09, 9.226, 23.918], [1.071, 5.512, 20.234], [3.233, 3.98, 24.337], [1.164, 5.133, 15.492], [2.827, 5.992, 19.581], [8.482, 3.97, 24.335], [4.672, 3.981, 22.811], [8.487, 7.474, 24.342], [7.335, 2.221, 23.912], [6.567, 9.554, 17.008], [2.98, 7.214, 14.098], [2.31, 8.576, 19.154], [2.087, 2.228, 23.913], [3.87, 7.423, 18.607], [0.791, 3.978, 24.287], [8.809, 9.221, 22.524], [1.0, 9.464, 20.195], [4.997, 3.838, 20.695], [9.926, 7.473, 22.817], [9.922, 3.973, 22.812], [0.838, 9.217, 22.334], [7.337, 5.722, 23.914], [10.079, 9.523, 18.781], [5.955, 9.291, 20.211], [3.239, 7.48, 24.344], [0.936, 2.212, 20.275], [7.749, 2.635, 19.201], [2.614, 3.495, 17.454], [4.865, 0.45, 20.68], [6.086, 9.22, 22.33], [6.045, 7.474, 24.287], [0.743, 3.713, 16.761], [3.018, 7.458, 16.782], [6.041, 3.976, 24.285], [2.087, 5.729, 23.917], [2.037, 0.665, 19.842], [0.834, 2.222, 22.329], [4.897, 2.423, 18.569], [8.978, 4.114, 18.755], [6.085, 5.724, 22.329], [8.127, 5.85, 18.705], [0.835, 5.722, 22.331], [10.058, 3.992, 20.637], [9.688, 7.462, 16.958], [3.233, 0.48, 24.336], [8.806, 2.221, 22.521], [9.414, 7.293, 14.155], [0.796, 7.473, 24.292], [0.791, 0.478, 24.287], [4.8, 5.61, 17.994], [3.881, 4.162, 19.051], [4.834, 7.692, 20.558], [9.923, 0.472, 22.812], [8.196, 0.316, 17.048], [7.432, 8.6, 18.836], [4.534, 9.401, 14.208], [7.721, 1.76, 14.818], [1.766, 6.299, 12.033], [6.392, 8.153, 15.724], [0.359, 5.059, 18.396], [1.052, 7.743, 15.616], [3.825, 5.03, 12.812], [3.844, 5.28, 15.683], [5.001, 9.256, 18.327], [7.875, 6.063, 15.852], [0.705, 3.984, 13.243], [3.311, 0.688, 17.545], [5.585, 0.404, 15.989], [4.266, 2.79, 12.15], [1.885, 10.147, 15.034]]}, "run_times": ["melt and quench of 2 cells with the learned potential PET-MAD, 64 runs (161 atoms): 2,527 to 5,559 s each on 4 vCPUs (AMD EPYC, Intel Xeon).", "r²SCAN relaxation, 128 runs (161 atoms): 138 to 1,475 s each on 16 vCPUs (AMD EPYC, Intel Xeon).", "HSE06 single point, 4 runs (161 atoms): 414 to 770 s each on 16 vCPUs (AMD EPYC, Intel Xeon)."]}